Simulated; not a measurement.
{"formula": "RuI3Br", "space_group": "P2_1/m", "property": "relaxed structure and formation energy", "method": {"name": "r²SCAN+rVV10", "program": "dft", "known_error": "On crystals of molecules or chains in our tests, it missed measured formation enthalpies by 0.07 eV per atom and volumes by 3% on average. Its competing phases and elements may have used any of our builds. Put on one zero, their energies agreed within 0.13 meV per atom in nine of ten, but about one magnetic run in fifty ended in another state."}, "notes": ["The values with spin–orbit coupling rest on a further run, with no atom moved and the spins started along c. All the others leave it out.", "The hull is built from a list of measured and predicted phases of these elements, in the same method. Most of those were relaxed by a learned potential and then loosely by DFT, which in a few left the potential's cell as it was.", "In our tests the cohesive energies of 22 transition metals missed by 0.4 eV per atom on average, and a compound carries its elements' errors in proportion.", "A label such as I1 counts that element's sites, in the structure's order.", "The formation energy is relative to hcp Ru, solid I₂ and solid Br₂.", "Our list of phases has no other structure of this formula, so none was compared.", "Its gap is called direct or indirect in the zone of the magnetic cell, which is twice as large as the crystal's primitive cell and folds its bands.", "Without a U, the gap in r²SCAN+rVV10 of a compound with moments on an open d shell can be several times too narrow.", "With spin–orbit coupling a gap in r²SCAN+rVV10 is usually too narrow, so it needn't be nearer the real one than the gap without.", "The magnetic orders were compared without spin–orbit coupling, which is strong on Ru, and can change which is lowest.", "r²SCAN+rVV10 can choose the wrong magnetic order, or give one to a crystal that really has none."], "structure": {"cell": {"a": 6.153, "b": 7.946, "c": 6.549, "beta": 93.3}, "sites": [["Ru", "2e", 0.0099, 0.25, 0.0105], ["I", "2e", 0.2855, 0.25, 0.3241], ["I", "4f", 0.2221, 0.0002, 0.8272], ["Br", "2e", 0.7411, 0.25, 0.7073]], "relaxed_in": "r²SCAN+rVV10", "before_relaxation": {"source": "a calculated one from the Alexandria database", "space_group": "P2_1/m", "cell": {"a": 6.004, "b": 7.949, "c": 6.971, "beta": 92.8}, "sites": [["Ru", "2e", 0.0197, 0.25, 0.0173], ["I", "2e", 0.2991, 0.25, 0.3108], ["I", "4f", 0.2254, 0.0002, 0.8353], ["Br", "2e", 0.7364, 0.25, 0.7265]]}}, "values": {"formation_energy_eV_per_atom": -0.16, "energy_above_hull_meV_per_atom": 26, "cohesive_energy_eV_per_atom": 2.67, "band_gap_eV": 0.21, "gap_is_direct": false, "least_direct_gap_eV": 0.32, "density_g_per_cm3": 5.84, "volume_Å3_per_atom": 31.96, "magnetic_order": "antiferromagnetic", "kind_of_order_is_decided_in_this_method": true, "net_moment_μB_per_formula_unit": 0.0, "formation_energy_with_spin_orbit_eV_per_atom": -0.159, "band_gap_with_spin_orbit_eV": 0.0, "dimensions_of_bonding": 1, "is_polar": false, "nearest_neighbours_Å": {"Ru–Br": 2.51, "Ru–I": 2.59}, "neighbours": {"Ru": "1 Br at 2.51 Å and 5 I (1 at 2.59 and 4 at 2.70 Å) [RuBrI₅ octahedron, angles 85 to 95°]", "I1": "1 Ru at 2.59 Å", "I2": "2 Ru at 2.70 Å (95° apart)", "Br": "1 Ru at 2.51 Å"}, "shortest_distances_of_other_pairs_Å": {"Ru–Ru": 3.98}, "lowest_mixture_of_other_formulas": [{"formula": "RuI3", "space_group": "R-3", "share_of_atoms": 0.533, "formation_energy_eV_per_atom": -0.144, "structure_is_from": "Alexandria"}, {"formula": "RuBr3", "space_group": "Pmmn", "share_of_atoms": 0.267, "formation_energy_eV_per_atom": -0.405, "structure_is_from": "the Materials Project"}, {"formula": "I2", "share_of_atoms": 0.2}], "energy_above_that_mixture_meV_per_atom": 26}, "notes_on_the_results": {"notes": ["DFT reaches this structure both by itself and after a learned potential has taken the relaxation's first steps. No distortion of lower symmetry was looked for, except any that an order of spins or orbitals brings, so the crystal may be unstable against one.", "Through its 5 I and 1 Br, Ru shares edges with 2 Ru.", "The strongest bonds, judged by their lengths, form chains, and the shortest contact between those is I–Br at 3.65 Å.", "With spin–orbit coupling it has no gap, as the valence and conduction bands touch."]}, "run_times": {"relaxation_and_ground_state": ["The learned potential PET-MAD, first guess at the structure, which DFT may not use (10 atoms): 14 s on 4 vCPUs (AMD EPYC).", "r²SCAN+rVV10 single point, 3 runs (10 atoms): from 20 s to 26 s (both of those: 36 k-points, spin-polarised) on 4 vCPUs (Intel Xeon), summing to 67 s.", "r²SCAN+rVV10 single point, 15 runs (spin-polarised, light settings): from 8 s to 27 s (both of those: 20 atoms, 48 k-points) on 16 vCPUs, summing to 4.2 min.", "r²SCAN+rVV10 relaxation, 9 runs (spin-polarised): from 12 s (10 atoms, 48 k-points, 2 steps) to 89 s (20 atoms, 36 k-points, 7 steps) on 16 vCPUs, summing to 6.6 min.", "r²SCAN+rVV10 single point with band energies, 4 runs (20 atoms, spin-polarised): from 23 s (24 k-points, bands at 14 k-points) to 98 s (144 k-points, bands at 85 k-points) on 16 vCPUs (Intel Xeon), summing to 4.7 min.", "r²SCAN+rVV10+SOC single point with band energies (20 atoms, 24 k-points, bands at 14 k-points): 99 s on 16 vCPUs (Intel Xeon).", "Together these used 4.7 vCPU-hours."]}}